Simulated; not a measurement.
{"formula": "Rb2C2O4", "space_group": "P2_1/c", "property": "refractive index and optical absorption", "method": {"name": "r²SCAN by independent particles, moved to HSE06's gap, without excitons, local fields, phonons or spin–orbit coupling", "program": "dft", "known_error": "In our tests on 54 crystals with direct gaps over 1.2 eV, it missed the refractive index measured below the gap by 3% on average, while Abbe numbers were about a quarter too high, and absorption near the edge was often only half the measured."}, "notes": ["The onsets share the error of HSE06's gap. In our tests on 19 crystals other than halides to which it gave over 6 eV, HSE06 missed the measured gap, mostly an edge of absorption, by 0.65 eV on average, and was usually too narrow.", "The remaining notes are on the crystal's structure and ground state.", "The gap in r²SCAN is typically 20 to 30% too narrow, by our tests."], "structure": {"cell": {"a": 6.292, "b": 10.405, "c": 8.268, "beta": 98.48}, "sites": [["Rb", "4e", 0.2137, 0.2026, 0.0214], ["Rb", "4e", 0.2675, 0.5844, 0.1642], ["C", "4e", 0.1889, 0.5561, 0.775], ["C", "4e", 0.333, 0.6089, 0.6572], ["O", "4e", 0.0395, 0.6282, 0.8061], ["O", "4e", 0.2328, 0.054, 0.3354], ["O", "4e", 0.2666, 0.6015, 0.5065], ["O", "4e", 0.493, 0.1588, 0.7766]], "relaxed_in": "r²SCAN", "starting_structure": "a calculated one from the Materials Project"}, "values": {"refractive_index_at_long_wavelengths": 1.56, "electronic_permittivity": 2.43, "refractive_index_at_589_nm": 1.57, "refractive_index_at_589_nm_by_polarisation": {"along b": 1.56, "at 35° from c": 1.57, "at 43° from a": 1.59}, "birefringence_at_long_wavelengths": 0.026, "birefringence_at_589_nm": 0.028, "abbe_number": 57, "onset_of_direct_absorption_at_1_per_μm_eV": 6.13, "onset_above_band_gap_eV": 0.09, "onset_of_direct_absorption_at_10_per_μm_eV": 7.19, "direct_absorption_at_589_nm_per_μm": 0, "efficiency_of_an_ideal_solar_cell_0.5_μm_thick_by_direct_absorption_percent": 0.0}, "ground_state": {"method": "r²SCAN", "program": "dft", "energy_above_hull_meV_per_atom": 31, "magnetic_order": "none"}, "notes_on_the_results": {"notes": ["Every transition is moved up by 1.27 eV, which makes the least direct gap 6.10 eV, as in HSE06. The band gap in HSE06 is 6.04 eV, and without phonons nothing is absorbed between the two.", "The transition across r²SCAN's least direct gap, at Γ, is weak: its Kane energy 2|p|²/m is 0.07 eV, as a mean over polarisations. That is summed over the 2 transitions within about 0.03 eV of the lowest. The first transition at that point whose mean Kane energy is 1 eV or more lies 1.14 eV higher.", "Some polarisation reaches 1 per μm at 6.11 eV, and at 6.33 eV all of them do, a spread of 0.22 eV. The first polarisation lies along b and the last at 4° from a, 90° apart.", "Up to 13 eV, the mean ε₂, smoothed, has 5 peaks, of which the lowest in energy and the most prominent are 3.2 at 7.8 eV, 3.2 at 8.2 eV, 1.9 at 11.0 eV and 1.9 at 11.5 eV."]}, "run_times": {"this_property": ["HSE06 single point with band energies (32 atoms, 12 k-points, bands at 7 k-points): 35 s on 16 vCPUs (AMD EPYC).", "r²SCAN single point with independent-particle optics, 2 runs (32 atoms, 36 k-points): 20 s (1 k-point for the optics, 66 empty bands) and 3.8 min (108 empty bands) on 16 vCPUs (AMD EPYC).", "Together these used 76 vCPU-minutes."]}}